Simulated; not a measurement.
{"formula": "CuInTe2", "space_group": "I-42d", "property": "the electronic and static permittivities, Born charges and optical vibrations at Γ", "method": {"name": "the dielectric response, starting from the crystal as relaxed in HSE06+D3", "program": "our DFT code", "as_run": ["Our DFT code calculated the response to a field and the vibrations at Γ by perturbation theory in HSE06+D3, for the relaxed crystal. The force constants come from a coarser k-mesh than usual, and are corrected by the change that r²SCAN shows between the two."], "in_general": "Perturbation theory gives the electronic permittivity and, except in most magnets, the Born charges. Where it can't take the ground state's functional, another stands in. Harmonic vibrations give the ions' part. Against measurements, r²SCAN's electronic permittivity was typically 5% off (HSE06's 2%), at worst 31% high or 66% low, and the top frequency 3%. Across 120 crystals, r²SCAN's static permittivity was typically 4% off below 20, and 21% above. Our DFT code gives the electrons' response and force constants. A repeat uses VASP. Our own scripts take slopes where runs give only forces or Berry phases, impose symmetry and sum rules, find the modes, and apply Gonze and Lee's formulas."}, "notes": ["Our DFT code calculated the response to a field and the vibrations at Γ by perturbation theory in HSE06+D3, for the relaxed crystal. The force constants come from a coarser k-mesh than usual, and are corrected by the change that r²SCAN shows between the two."], "caution": "Some of these results are doubtful; see the notes after them.", "structure": {"cell": {"a": 6.137, "c": 12.307}, "sites": [["Cu", "4a", 0, 0, 0], ["In", "4b", 0, 0, 0.5], ["Te", "8d", 0.2201, 0.25, 0.125]], "relaxed_in": "HSE06+D3", "starting_structure": "a measured one from the Crystallography Open Database"}, "values": {"electronic_permittivity": null, "static_permittivity": null, "refractive_index": null, "birefringence": null, "lowest_optical_vibration_at_Γ_in_cm⁻¹": null, "highest_vibration_at_Γ_without_the_longitudinal_shift_in_cm⁻¹": null, "highest_vibration_at_Γ_with_the_longitudinal_shift_in_cm⁻¹": null}, "notes_on_the_results": {"notes": ["This tool's values are printed only as calculated, and are too unsure to count as results. The response to a field didn't converge with the k-points of our usual mesh, nor with those of a finer one.", "Electronic permittivity ε∞, with the ions held: 9.04 in the plane of a and b and 8.84 along c, with a mean of 8.97. Well below the gap and above the vibrations, the mean gives a refractive index of 2.996, and the birefringence is 0.034, with the lower index for a field along c.", "Born charges in e, as means over directions: Cu +0.81, In +2.68, Te −1.75 (principal values −2.31, −1.54 and −1.39).", "Static permittivity, with the ions free and the cell held: 10.7 in the plane of a and b and 11.3 along c, with a mean of 10.9. Of the 1.93 that the ions add to the mean, 0.59 comes from the vibration at 175 cm⁻¹ (kinetic energy 44% Te, 33% In and 24% Cu), 0.49 from that at 175 cm⁻¹ (50% Cu and 42% Te) and 0.36 from that at 182 cm⁻¹ (51% Te and 45% In). The lowest vibration that adds 0.1 or more is at 61 cm⁻¹ (44% Te, 30% In and 26% Cu), and adds 0.22. The polar vibrations' mean frequency, weighted by what each adds and taken over inverse squares, is 123 cm⁻¹.", "Optical vibrations at Γ, without the longitudinal shift, in cm⁻¹: 48* (×2), 61*, 64* (×2), 69, 137, 138, 144* (×2), 149, 158, 175*, 175* (×2), 182* (×2), 185* (×2), 187*, 189. Those marked * are infrared-active. The lowest one's kinetic energy is 50% Te, 30% In and 20% Cu, and the highest one's 55% Te, 34% In and 11% Cu. With the field that a long polar wave brings, the highest frequency in any direction is 195 cm⁻¹, and that vibration's kinetic energy is 52% In and 43% Te."], "on_the_method": {"caveats": ["This tool's values are printed only as calculated, and are too unsure to count as results."]}}, "run_times": {"this_calculation": ["Our DFT code, HSE06+D3 DFPT Γ-point phonons with their ground state (8 atoms, 16 k-points): 6.7 min on 16 vCPUs (Intel Xeon).", "Our DFT code, r²SCAN DFPT Γ-point phonons with their ground state (8 atoms, 16 k-points): 1.8 min on 4 vCPUs (Intel Xeon).", "Our DFT code, r²SCAN DFPT Γ-point phonons with their ground state (8 atoms, 200 k-points): 4.2 min on 16 vCPUs (Intel Xeon).", "Our DFT code, HSE06 single point (8 atoms, 32 k-points): 34 s on 16 vCPUs (Intel Xeon).", "Our DFT code, HSE06 DFPT permittivity and Born charges with their ground state (8 atoms, 32 k-points): 8.1 min on 16 vCPUs (Intel Xeon).", "Our DFT code, HSE06 DFPT permittivity and Born charges with their ground state (8 atoms, 147 k-points): 99 min on 32 vCPUs (Intel Xeon).", "Our DFT code, r²SCAN DFPT permittivity and Born charges with their ground state (8 atoms, 32 k-points): 1.9 min on 4 vCPUs (Intel Xeon).", "Our DFT code, r²SCAN DFPT permittivity and Born charges with their ground state (8 atoms, 200 k-points, 640-point k-mesh for the field's response in a reduced basis): 8.5 min on 16 vCPUs (Intel Xeon).", "Our DFT code, r²SCAN DFPT permittivity and Born charges with their ground state (8 atoms, 800 k-points, 1,920-point k-mesh for the field's response in a reduced basis): 8.8 min on 32 vCPUs (AMD EPYC).", "Together these used 65 vCPU-hours."]}}